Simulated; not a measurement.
{"formula": "KNa3RuO5", "space_group": "C2/m", "property": "relaxed structure and formation energy", "method": {"name": "r²SCAN", "program": "dft", "known_error": "On oxides and halides in our tests, it missed measured formation enthalpies by 0.07 eV per atom and volumes by 1% on average. Its competing phases and elements may have used any of our builds. Put on one zero, their energies agreed within 0.13 meV per atom in nine of ten, but about one magnetic run in fifty ended in another state."}, "notes": ["A learned potential took the relaxation's first steps, and DFT finished it. No distortion of lower symmetry was looked for, except any that an order of spins or orbitals brings, so the crystal may be unstable against one.", "The hull is built from a list of measured and predicted phases of these elements, in the same method. Most of those were relaxed by a learned potential and then loosely by DFT, which in a few left the potential's cell as it was.", "In our tests the cohesive energies of 22 transition metals missed by 0.4 eV per atom on average, and a compound carries its elements' errors in proportion.", "A label such as Na1 counts that element's sites, in the structure's order.", "The formation energy is relative to bcc K, bcc Na, hcp Ru and O₂ molecules.", "Our list of phases has no other structure of this formula, so none was compared.", "Its gap is called direct or indirect in the zone of the magnetic cell, which is twice as large as the crystal's primitive cell and folds its bands.", "The calculation leaves out spin–orbit coupling, which is strong on Ru, and can change or remove the moments, and with them the order and any gap.", "r²SCAN can choose the wrong magnetic order, or give one to a crystal that really has none."], "caution": "Some of these results are doubtful; see the notes after them.", "values": {"formation_energy_eV_per_atom": -1.537, "energy_above_hull_meV_per_atom": 0, "cohesive_energy_eV_per_atom": 4.0, "band_gap_eV": 1.3, "gap_is_direct": false, "least_direct_gap_eV": 1.34, "density_g_per_cm3": 3.33, "volume_Å3_per_atom": 14.42, "magnetic_order": "antiferromagnetic", "kind_of_order_is_decided_in_this_method": true, "net_moment_μB_per_formula_unit": 0.0, "dimensions_of_bonding": 3, "is_polar": false, "nearest_neighbours_Å": {"Ru–O": 1.79, "Na–O": 2.24, "K–O": 2.79}, "neighbours": {"K": "8 O at 2.79 to 2.94 Å [distorted KO₈ cube]", "Na1": "5 O at 2.29 to 2.58 Å [NaO₅ trigonal bipyramid]", "Na2": "5 O at 2.24 to 2.37 Å [distorted NaO₅ trigonal bipyramid]", "Ru": "5 O (1 at 1.79, 2 at 1.83 and 2 at 1.94 Å) [RuO₅ trigonal bipyramid]", "O1": "1 Ru at 1.94 Å, 3 Na (2 at 2.24 and 1 at 2.58 Å) and 2 K at 2.79 Å", "O2": "1 Ru at 1.79 Å, 1 Na at 2.29 Å and 4 K (2 at 2.89 and 2 at 2.94 Å)", "O3": "1 Ru at 1.94 Å, 3 Na (2 at 2.26 and 1 at 2.48 Å) and 2 K at 2.86 Å", "O4": "1 Ru at 1.83 Å and 4 Na at 2.27 to 2.37 Å"}, "shortest_distances_of_other_pairs_Å": {"Na–Na": 2.99, "Na–Ru": 3.15, "K–Na": 3.36, "K–Ru": 3.58, "K–K": 3.69}, "lowest_mixture_of_other_formulas": [{"formula": "Na4RuO5", "space_group": "P-1", "share_of_atoms": 0.75, "formation_energy_eV_per_atom": -1.529, "structure_is_from": "OQMD"}, {"formula": "K4RuO5", "space_group": "P-1", "share_of_atoms": 0.25, "formation_energy_eV_per_atom": -1.508, "structure_is_by_analogy": true}], "energy_above_that_mixture_meV_per_atom": -13}, "structure": {"cell": {"a": 8.931, "b": 7.393, "c": 9.002, "beta": 104}, "sites": [["K", "4g", 0, 0.2492, 0], ["Na", "4i", 0.31, 0, 0.2248], ["Na", "8j", 0.0962, 0.2441, 0.3849], ["Ru", "4i", 0.1915, 0, 0.7587], ["O", "4i", 0.025, 0, 0.238], ["O", "4i", 0.2452, 0, 0.9631], ["O", "4i", 0.4074, 0, 0.7523], ["O", "8j", 0.1645, 0.215, 0.6556]], "relaxed_in": "r²SCAN", "before_relaxation": {"source": "a guess, made by putting other elements into another crystal's structure, and relaxing or resizing it with learned potentials", "space_group": "C2/m", "cell": {"a": 8.906, "b": 7.386, "c": 8.979, "beta": 103.93}, "sites": [["K", "4g", 0, 0.2492, 0], ["Na", "4i", 0.3109, 0, 0.2255], ["Na", "8j", 0.096, 0.2441, 0.3848], ["Ru", "4i", 0.1922, 0, 0.7604], ["O", "4i", 0.026, 0, 0.2382], ["O", "4i", 0.2453, 0, 0.9647], ["O", "4i", 0.4087, 0, 0.7522], ["O", "8j", 0.1649, 0.2149, 0.6566]]}}, "notes_on_the_results": {"notes": ["Through its 5 O, Na1 shares edges with 4 Na, and corners with 2 Na (Na–O–Na 111°) and 5 Ru. Through its 5 O, Na2 shares edges with 4 Na and 2 Ru, and corners with 5 Na (Na–O–Na 108 to 158°) and 1 Ru. Through its 5 O, Ru shares edges with 4 Na, and corners with 7 Na. That count leaves out K.", "The relaxed crystal is itself among the listed phases, one built by analogy with a form of KNa₃MoO₅.", "Without a U, the gap in r²SCAN of a compound with moments on an open d shell can be several times too narrow."]}, "run_times": {"relaxation_and_ground_state": ["The learned potential PET-MAD, first guess at the structure, which DFT may not use (20 atoms): 12 s on 4 vCPUs (Intel Xeon).", "r²SCAN single point, 2 runs (20 atoms): 12 s (75 k-points, light settings) and 13 s (30 k-points, spin-polarised) on 4 vCPUs.", "r²SCAN single point, 19 runs (spin-polarised): from 5 s (20 atoms, 75 k-points, light settings) to 48 s (40 atoms, 72 k-points) on 16 vCPUs, summing to 5.2 min.", "r²SCAN relaxation (20 atoms, 75 k-points, spin-polarised, 5 steps): 26 s on 16 vCPUs (Intel Xeon).", "r²SCAN single point with band energies, 3 runs (40 atoms, 72 k-points, spin-polarised): from 36 s (bands at 8 k-points) to 1.8 min (bands at 45 k-points) on 16 vCPUs (Intel Xeon), summing to 3.9 min.", "Together these used 2.6 vCPU-hours."]}}